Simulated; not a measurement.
{"formula": "HfAlSi", "space_group": "Cmcm", "property": "relaxed structure and formation energy", "method": {"name": "r²SCAN", "program": "dft", "known_error": "On alloys and other crystals with few anions or none in our tests, it missed measured formation enthalpies by 0.05 eV per atom and volumes by 1.5% on average. Its competing phases and elements may have used any of our builds. Put on one zero, their energies agreed within 0.13 meV per atom in nine of ten, but about one magnetic run in fifty ended in another state."}, "notes": ["A learned potential took the relaxation's first steps, and DFT finished it. No distortion of lower symmetry was looked for, except any that an order of spins or orbitals brings, so the crystal may be unstable against one.", "The values with spin–orbit coupling rest on a further run, with no atom moved. All the others leave it out.", "The hull is built from a list of measured and predicted phases of these elements, in the same method. Most of those were relaxed by a learned potential and then loosely by DFT, which in a few left the potential's cell as it was.", "In our tests the cohesive energies of 22 transition metals missed by 0.4 eV per atom on average, and a compound carries its elements' errors in proportion.", "The states at the Fermi level are averaged over about 0.1 eV.", "The formation energy is relative to hcp Hf, fcc Al and diamond Si.", "Our list of phases has no other structure of this formula, so none was compared."], "values": {"formation_energy_eV_per_atom": -0.513, "energy_above_hull_meV_per_atom": 63, "cohesive_energy_eV_per_atom": 5.39, "band_gap_eV": 0.0, "states_at_fermi_level_per_eV_per_atom": 0.43, "unenhanced_sommerfeld_coefficient_mJ_per_K2_per_mol_of_atoms": 1.02, "density_g_per_cm3": 7.88, "volume_Å3_per_atom": 16.41, "magnetic_order": "none", "formation_energy_with_spin_orbit_eV_per_atom": -0.512, "band_gap_with_spin_orbit_eV": 0.0, "states_at_fermi_level_with_spin_orbit_per_eV_per_atom": 0.43, "dimensions_of_bonding": 3, "is_polar": false, "nearest_neighbours_Å": {"Al–Si": 2.57, "Hf–Si": 2.68}, "neighbours": {"Hf": "5 Si (2 at 2.68, 1 at 2.82 and 2 at 2.85 Å), 6 Al (4 at 3.04 and 2 at 3.06 Å) and 4 Hf at 3.45 Å", "Al": "4 Si at 2.57 Å, 2 Al at 2.69 Å and 6 Hf (4 at 3.04 and 2 at 3.06 Å)", "Si": "4 Al at 2.57 Å and 5 Hf (2 at 2.68, 1 at 2.82 and 2 at 2.85 Å)"}, "shortest_distances_of_other_pairs_Å": {"Si–Si": 3.28}, "lowest_mixture_of_other_formulas": [{"formula": "HfAl3", "space_group": "I4/mmm", "share_of_atoms": 0.444, "formation_energy_eV_per_atom": -0.439, "structure_is_from": "the Materials Project"}, {"formula": "HfSi", "space_group": "Pnma", "share_of_atoms": 0.444, "formation_energy_eV_per_atom": -0.857, "structure_is_from": "the Materials Project"}, {"formula": "Si", "share_of_atoms": 0.111}], "energy_above_that_mixture_meV_per_atom": 63}, "structure": {"cell": {"a": 3.954, "b": 9.254, "c": 5.379}, "sites": [["Hf", "4c", 0, 0.2973, 0.25], ["Al", "4a", 0, 0, 0], ["Si", "4c", 0, 0.6017, 0.25]], "relaxed_in": "r²SCAN", "before_relaxation": {"source": "a calculated one from the Alexandria database", "space_group": "Cmcm", "cell": {"a": 3.971, "b": 9.3, "c": 5.413}, "sites": [["Hf", "4c", 0, 0.2984, 0.25], ["Al", "4a", 0, 0, 0], ["Si", "4c", 0, 0.6024, 0.25]]}}, "notes_on_the_results": {"notes": ["No lower state came from starting with parallel or opposed spins."]}, "run_times": {"relaxation_and_ground_state": ["The learned potential PET-MAD, first guess at the structure, which DFT may not use (6 atoms): 15 s on 4 vCPUs (AMD EPYC).", "r²SCAN single point, 10 runs: from 8 s (6 atoms, 320 k-points, spin-polarised, light settings) to 31 s (12 atoms, 160 k-points, spin-polarised, light settings) on 4 vCPUs (Intel Xeon), summing to 2.6 min.", "r²SCAN single point, 2 runs (12 atoms, 210 k-points, spin-polarised, light settings): 5 to 14 s each on 16 vCPUs.", "r²SCAN relaxation (6 atoms, 384 k-points, 5 steps): 23 s on 4 vCPUs (Intel Xeon).", "r²SCAN relaxation (6 atoms, 960 k-points, 4 steps): 6 s on 16 vCPUs (AMD EPYC).", "r²SCAN single point with band energies (6 atoms, 480 k-points, bands at 357 k-points): 10 s on 16 vCPUs (Intel Xeon).", "r²SCAN single point with density of states (6 atoms, 300 k-points, 2,400-point k-mesh for the density of states): 23 s on 4 vCPUs (Intel Xeon).", "r²SCAN+SOC single point with density of states (6 atoms, 300 k-points, 2,400-point k-mesh for the density of states): 29 s on 16 vCPUs (Intel Xeon).", "Together these used 32 vCPU-minutes."]}}